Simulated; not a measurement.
{"material": "amorphous Ga₁₈S₄₉Se₃₃", "nominal_atomic_percent": {"Ga": 18.0, "S": 49.0, "Se": 33.0}, "how_its_cells_were_made": "A learned potential (a NEP) cooled 6 melts of about 100 atoms (starting temperature 1200 K) at 0.7 K/ps, under 0.3 GPa, and another, PET-MAD, annealed them. VASP, in r²SCAN+rVV10 without spin, then relaxed each glass's atoms and volume at 0 K. The melts were cooled under a load, which was chosen to bring six trial glasses near their measured densities. So fast a quench leaves more disorder than a real glass has, and the composition may really crystallise or unmix.", "cell": "Number 4 of 6. One cell's values scatter about the glass's.", "atoms_in_the_cell": {"Ga": 18, "S": 49, "Se": 33}, "structure": {"method": "A learned potential's quench, last relaxed in r²SCAN+rVV10 by our DFT code.", "cubic_cell_side_angstrom": 13.9, "positions_angstrom": {"Ga": [[6.54, 6.33, 0.59], [4.8, 7.76, 5.79], [2.2, 1.54, 13.02], [11.55, 8.68, 3.35], [11.47, 8.32, 13.59], [4.24, 7.85, 2.43], [5.13, 4.23, 7.14], [2.46, 5.19, 4.4], [0.63, 6.74, 1.68], [0.06, 4.53, 12.78], [1.06, 13.83, 2.15], [6.07, 5.12, 3.84], [12.55, 1.1, 13.67], [9.27, 4.98, 2.35], [1.55, 10.37, 1.17], [12.1, 11.8, 1.3], [10.28, 11.68, 4.46], [0.59, 3.09, 2.09]], "S": [[10.62, 5.35, 4.11], [3.92, 10.84, 12.71], [7.0, 13.56, 1.76], [2.87, 12.18, 11.6], [5.57, 0.54, 0.6], [0.43, 5.09, 3.29], [5.37, 8.95, 4.0], [12.1, 10.95, 5.76], [13.14, 9.51, 4.81], [13.64, 9.5, 8.77], [9.38, 9.03, 8.43], [1.48, 6.02, 13.68], [6.58, 1.36, 12.86], [11.67, 13.35, 10.87], [4.74, 13.14, 7.03], [8.43, 2.81, 2.26], [9.21, 8.47, 0.13], [7.38, 3.14, 13.48], [10.02, 5.5, 7.61], [5.73, 4.22, 0.09], [12.3, 10.49, 13.25], [4.08, 5.51, 2.79], [10.74, 10.49, 8.59], [5.53, 8.73, 7.73], [4.02, 10.03, 8.26], [7.54, 6.43, 2.64], [13.42, 5.13, 6.9], [13.15, 1.62, 6.64], [11.06, 13.71, 0.88], [12.3, 7.39, 1.61], [2.8, 13.7, 6.81], [3.6, 11.26, 0.8], [1.23, 8.16, 8.77], [0.15, 11.69, 2.47], [3.2, 0.02, 2.91], [5.12, 7.98, 0.36], [11.83, 1.39, 11.49], [10.03, 5.09, 0.17], [7.93, 11.83, 7.12], [2.47, 3.07, 5.21], [12.26, 5.25, 11.45], [4.47, 2.7, 5.59], [6.3, 5.88, 5.97], [12.79, 3.31, 0.51], [4.77, 11.88, 8.69], [0.64, 13.86, 13.72], [11.38, 2.6, 6.13], [3.45, 5.32, 8.31], [10.52, 10.54, 2.46]], "Se": [[1.88, 8.51, 2.72], [3.78, 0.3, 11.61], [7.41, 11.59, 0.86], [7.37, 4.83, 9.8], [11.91, 6.55, 7.77], [13.79, 12.54, 10.82], [8.67, 6.52, 13.1], [0.4, 11.68, 8.72], [13.57, 1.36, 3.41], [9.77, 1.11, 6.08], [4.23, 5.02, 10.36], [1.88, 12.04, 5.62], [9.74, 12.49, 8.09], [1.38, 3.09, 11.38], [1.53, 7.44, 10.93], [9.98, 7.41, 4.64], [3.43, 11.94, 3.86], [0.51, 9.82, 12.99], [6.57, 2.78, 3.39], [6.72, 9.75, 10.93], [2.76, 2.65, 1.17], [6.47, 2.96, 8.65], [8.77, 12.12, 12.91], [9.66, 4.55, 9.61], [12.12, 7.44, 11.44], [0.53, 4.27, 8.63], [10.2, 0.12, 3.98], [3.83, 7.21, 11.11], [8.76, 8.73, 10.56], [2.53, 7.0, 5.92], [8.33, 10.59, 5.31], [13.54, 2.04, 8.76], [7.26, 12.03, 11.14]]}}, "density": {"method": "The volume that VASP's r²SCAN+rVV10 gave after the learned potential's quench.", "known_error": "It was about 4% under the measured density in 32 chalcogenide glasses and films.", "g_per_cm3": 3.36}, "thermal_conductivity": {"method": "Calculated by the harmonic theory of Allen and Feldman, in r²SCAN+rVV10 without spin, by our plane-wave PAW DFT code. That relaxed the cell's atoms again at its volume, to 0.003 eV/Å, and found its force constants by perturbation theory, at 420 eV and Γ. They were interpolated to 4×4×4 wavevectors. The long-ranged forces of the Born charges are left out in this cell, where the filled and empty levels at that k-point, which may be a defect's, lie within 0.5 eV, and the levels there are smeared by 0.05 eV. A mode's diffusivity sums its couplings to the others by the heat flux, and we gave that sum's delta function a Gaussian's standard deviation of 0.51 meV, which is four spacings of the lower half of the modes. The modes have Bose–Einstein statistics, and the structure is frozen at every temperature. Anharmonicity, the long free paths of sound waves, any electrons' heat and a film's interfaces are left out.", "known_error": "It usually reads low, and it failed its check on changes. For about 35 chalcogenide glasses and films at room temperature, it gave a median of about 0.75 of the measured value, and 0.6 to 1.15 for eight in ten. Most bulk selenides read about 0.7, as did Ge₂Sb₂Te₅, the best-measured film, while one laboratory's films and two Te-rich glasses mostly read high. It followed the changes among bulk Ge–Ga–Se glasses, but among like tellurides it did worse than assuming none. Other temperatures are unchecked, and many such glasses soften or crystallise below 600 K.", "at_300_k_w_per_m_k": 0.149, "along_x_y_and_z_at_300_k_w_per_m_k": [0.132, 0.17, 0.144], "by_temperature_w_per_m_k": {"100 K": 0.131, "150 K": 0.141, "200 K": 0.145, "250 K": 0.147, "300 K": 0.149, "400 K": 0.15, "500 K": 0.151, "600 K": 0.151}}, "run_times": ["r²SCAN+rVV10 relaxation, perturbation theory and Allen–Feldman sums in our DFT code (100 atoms): 2,044 s on 16 vCPUs (AMD EPYC)."]}